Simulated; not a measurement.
{"formula": "Fe3Rh4Ga", "space_group": "P4/mmm", "property": "plasma frequency and Fermi velocity", "method": {"name": "r²SCAN", "program": "The DFT code and BoltzTraP2 26.3.1", "known_error": "In our tests on 28 metals, its plasma frequencies missed the measured ones by 13% in the median and were mostly too high, most of all in the magnets Fe and FeSn, at 1.7 and 2.6 times the measured."}, "notes": ["BoltzTraP2 interpolated the bands from 189 irreducible k-points. The sums over the Fermi surface are at 300 K, without spin–orbit coupling. The plasma frequency is Drude's, unscreened. All electrons are taken to have one mean free path λ, which isn't calculated. Correlations that make electrons heavier are left out.", "These are the figures of the magnetic order that is given, and can change much with that order.", "The remaining notes are on the crystal's structure and ground state.", "r²SCAN puts the magnetic metals Cr, Fe and Co too low in energy beside many of their compounds, so one that has been made can seem unstable, most of all where that element is among its competing phases.", "r²SCAN can give a metal moments that are too large, or that the real one lacks, and can choose the wrong order."], "caution": "The crystal's structure or ground state is in some doubt; see the notes after the results.", "structure": {"cell": {"a": 4.231, "c": 5.983}, "sites": [["Fe", "1a", 0, 0, 0], ["Fe", "1b", 0, 0, 0.5], ["Fe", "1c", 0.5, 0.5, 0], ["Rh", "4i", 0, 0.5, 0.2502], ["Ga", "1d", 0.5, 0.5, 0.5]], "relaxed_in": "r²SCAN", "starting_structure": "a calculated one from the Alexandria database"}, "values": {"plasma_frequency_eV": 4.55, "rms_fermi_velocity_1e5_m_per_s": 4.0, "resistivity_times_mean_free_path_1e-16_ohm_m2": 14.0, "spin_polarisation_of_current_percent": 64}, "ground_state": {"method": "r²SCAN", "program": "dft", "energy_above_hull_meV_per_atom": 1, "magnetic_order": "ferromagnetic"}, "notes_on_the_results": {"notes": ["The resistivity times λ is 13.3 × 10⁻¹⁶ Ω m² in the ab plane and 15.7 along c, with a harmonic mean of 14.0.", "The mean plasma frequency is 4.12 eV for the majority spin and 1.93 eV for the minority spin, which add in squares. In these sums the two spins have 0.09 and 0.57 states per eV and atom, with root-mean-square velocities of 9.85 and 1.82 × 10⁵ m/s. With one relaxation time, the current's spin polarisation is 64%, in favour of the majority spin.", "The remaining notes are on the crystal's structure and ground state.", "The ground state leaves out spin–orbit coupling, which is strong on Rh, and can change or remove the moments, and with them the order and any gap."]}, "run_times": {"this_property": ["r²SCAN single point with band energies, 3 runs (8 atoms, 810 k-points, spin-polarised): from 13 s (bands at 75 k-points) to 19 s (bands at 320 k-points) on 16 vCPUs (AMD EPYC), summing to 47 s.", "BoltzTraP2, band interpolation and Boltzmann transport, 2 runs (8 atoms, 15 bands): 20 s (75 irreducible k-points) and 20 s (189 irreducible k-points) on 4 vCPUs (AMD EPYC).", "Together these used 15 vCPU-minutes."]}}